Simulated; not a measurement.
{"formula": "EuYAl6(BO3)8", "space_group": "C2", "property": "band gap", "method": {"name": "HSE06, without phonons or spin–orbit coupling", "program": "dft", "known_error": "We have no test on trivalent europium, whose empty 4f level may set the gap, and in our tests on three chalcogenides of divalent europium, whose gaps start from 4f levels, HSE06 was 1 to 1.5 eV narrower than the measured gap."}, "notes": ["Whether the gap is direct is left open, since the calculated cell is nearly 2 copies of a smaller one, whose bands it folds together.", "HSE06 with spin–orbit coupling isn't set up here for magnets.", "Spin–orbit coupling, which is left out, splits a partly filled f shell, and may change this gap markedly.", "The remaining notes are on the crystal's structure and ground state.", "r²SCAN puts Eu's filled 4f levels too high, which narrows the gap of a compound of divalent Eu or closes it, and its volume can be 5% too small. It also binds trivalent Eu too weakly, by about 0.6 eV for each Eu atom beyond its usual error, in our test against measurement.", "r²SCAN can choose the wrong magnetic order, or give one to a crystal that really has none."], "caution": "The crystal's structure or ground state is in some doubt; see the notes after the results.", "structure": {"cell": {"a": 7.258, "b": 9.258, "c": 11.046, "beta": 102.78}, "sites": [["Eu", "2a", 0, -0.0111, 0], ["Y", "2b", 0, 0.4965, 0.5], ["Al", "2a", 0, 0.5602, 0], ["Al", "2b", 0, 0.0563, 0.5], ["Al", "4c", 0.0563, 0.2225, 0.2773], ["Al", "4c", 0.0552, 0.7222, 0.7755], ["B", "4c", 0.1899, 0.28, 0.9709], ["B", "4c", 0.1921, 0.7777, 0.4721], ["B", "4c", 0.2503, 0.0018, 0.75], ["B", "4c", 0.2475, 0.4432, 0.7477], ["O", "4c", 0.0606, 0.6984, 0.3912], ["O", "4c", 0.0617, 0.2006, 0.8893], ["O", "4c", 0.0859, 0.3768, 0.6857], ["O", "4c", 0.0942, 0.8724, 0.193], ["O", "4c", 0.1018, 0.0759, 0.6758], ["O", "4c", 0.1013, 0.5762, 0.1758], ["O", "4c", 0.1581, 0.2052, 0.4543], ["O", "4c", 0.1557, 0.7116, 0.9551], ["O", "4c", 0.1818, 0.4268, 0.9829], ["O", "4c", 0.1874, 0.9245, 0.4846], ["O", "4c", 0.2503, 0.0921, 0.2493], ["O", "4c", 0.2496, 0.8524, 0.7502]], "relaxed_in": "r²SCAN", "starting_structure": "a calculated one from the Materials Project"}, "values": {"band_gap_eV": 2.93, "gap_type": null, "least_direct_gap_eV": null, "band_gap_with_spin_orbit_eV": null}, "ground_state": {"method": "r²SCAN", "program": "dft", "energy_above_hull_meV_per_atom": 0, "band_gap_eV": 0.44, "magnetic_order": "ferromagnetic", "kind_of_order_is_decided_in_this_method": false}, "notes_on_the_results": {"notes": ["The remaining notes are on the crystal's structure and ground state.", "Its Eu has a moment of about 6 μB, which marks it as trivalent, or nearly so. The real trivalent ion has no moment in its ground state, since its orbital moment, which is left out here, cancels its spin. r²SCAN also puts its one empty majority-spin 4f level at or just above the Fermi level, which closes any real gap or makes it far too narrow.", "The magnetic order is undecided, since the lowest states are too close to rank with confidence."]}, "run_times": {"this_property": ["HSE06 single point with band energies (40 atoms, 30 k-points, bands at 5 k-points, spin-polarised): 3.5 min on 16 vCPUs (Intel Xeon)."]}}